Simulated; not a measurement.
{"formula": "Ag2Au3Ga", "space_group": "C2/c", "property": "Mössbauer parameters", "of": {"nucleus": "197Au"}, "method": {"name": "r²SCAN", "program": "dft", "known_error": "Those of linear gold(I) were 11 to 38% too small, and those of square-planar gold(III) up to 1.9 mm/s off, most of all where the measured one is near zero."}, "notes": ["Spin–orbit coupling is left out, which can move the gradients at and beside Au. In our tests it moved some heavy elements' by next to nothing, and Bi's in Bi₂Se₃ by over half.", "Where the asymmetry is near 1, the signs and Vzz's axis say little."], "caution": "Some of these results are doubtful; see the notes after them.", "structure": {"cell": {"a": 7.269, "b": 8.043, "c": 7.283, "beta": 102.15}, "sites": [["Ag", "8f", 0.1284, 0.2383, 0.1296], ["Au", "4e", 0, 0.9107, 0.25], ["Au", "8f", 0.2252, 0.421, 0.4926], ["Ga", "4e", 0, 0.5931, 0.25]], "relaxed_in": "r²SCAN", "starting_structure": "a calculated one from the Alexandria database"}, "values": {"sites": {"Au1": {"isomer_shift_mm_per_s": null, "quadrupole_splitting_mm_per_s": -0.69, "Vzz_1e21_V_per_m2": -5.91, "asymmetry": 0.8, "Vzz_axis": "at 90° to its shortest bond (to Ga)"}, "Au2": {"isomer_shift_mm_per_s": null, "quadrupole_splitting_mm_per_s": 1.0, "Vzz_1e21_V_per_m2": 8.46, "asymmetry": 0.86, "Vzz_axis": "towards a neighbouring Ga"}}}, "ground_state": {"method": "r²SCAN", "program": "dft", "energy_above_hull_meV_per_atom": 22, "magnetic_order": "none"}, "notes_on_the_results": {"notes": ["The parameters are for atoms at rest. Velocities are for the γ ray of 77.3 keV. The splitting has the sign of eQVzz, for the ground level's tabulated quadrupole moment Q of +547 mb (Stone, IAEA, INDC(NDS)-0833, 2021). A site's number counts its element's sites in the structure's order.", "At Au1 the isomer shift comes out as +1.50 mm/s.", "At Au1, a coarser mesh of k-points changes the quadrupole splitting by 0.03 mm/s.", "At Au2 the isomer shift comes out as +1.81 mm/s.", "By Löwdin's projections in the DFT code, Au1's d orbitals hold 9.74 electrons, and dxy + dx²−y² − (dxz + dyz)/2 − dz² is −0.02, with z along the axis of Vzz; Au2's d orbitals hold 9.71 electrons, and dxy + dx²−y² − (dxz + dyz)/2 − dz² is 0.00, with z along the axis of Vzz. These counts move charge from anions to cations, so they compare only between sites with like neighbours, and to about 0.03 electron. A positive imbalance makes Vzz more positive, but uneven p orbitals, which aren't counted, often outweigh it.", "The isomer shift is against a source in Pt, from the density at the nucleus by a straight line that is fitted to the measured shifts of 12 sites. It misses those by nearly a fifth of their range, so the shift isn't given as a value."]}, "run_times": {"this_property": ["r²SCAN single point with electric field gradients (12 atoms, 1,008 k-points): 75 s on 16 vCPUs (Intel Xeon).", "r²SCAN single point with electric field gradients on a coarser k-mesh as a check (12 atoms, 432 k-points): 1.7 min on 4 vCPUs (Intel Xeon).", "r²SCAN single point (12 atoms, 432 k-points): 27 s on 16 vCPUs (AMD EPYC).", "Together these used 34 vCPU-minutes."]}}